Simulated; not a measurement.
{"formula": "CsCdBr3", "space_group": "P6_3/mmc", "property": "point defect", "of": {"defect": "Pr on Cd's site"}, "method": {"name": "HSE06 supercell at one k-point, with the atoms held where r²SCAN+rVV10 left them after a search in PBEsol, and corrected for its size, with the 4f electrons of Pr held in the core, as many as Pr³⁺ has", "program": "VASP 6.6.1, with our DFT code for the band gap and the permittivities, and pydefect 0.10.1 for the correction", "known_error": "This sort of defect wasn't checked systematically, but donors' levels deeper than 0.1 eV were 0.3 eV from measured ones on average, and anion vacancies' 0.5 eV; any level at which the 4f shell of Pr gains or loses an electron is missing, and so is any charge that needs one."}, "notes": ["Charges from +1 to −1 were calculated, in a supercell of 50 atoms whose images lie 10.1 Å apart. There, at one mean-value k-point, away from Γ, VASP relaxed eleven defect structures with PBEsol, and then, with r²SCAN+rVV10, the best at each charge that the defect held. A relaxation stops, often at its first step in the second functional, once it is predicted to gain under 4 meV more in the first or 8 meV in the second, and that gain is counted. One that runs out of steps may have up to 50 meV left. The size correction (after Kumagai and Oba) uses a static permittivity of 6.8 to 10.9 by axis.", "The 4f electrons of Pr are held in the core, so any band edge, level or trapping that they would bring is left out.", "This Pr has its usual valence at a charge of +1, so at −1 the last electrons may be trapped on the host's atoms beside it. Only the nearest neighbours are listed, so longer bonds may be left out.", "The remaining notes are on the crystal's structure and ground state.", "The gap of a halide in r²SCAN+rVV10 is typically 25 to 35% too narrow, by our tests."], "caution": "Some of these results are doubtful; see the notes after them.", "structure": {"cell": {"a": 7.637, "c": 6.656}, "sites": [["Cs", "2c", "1/3", "2/3", 0.25], ["Cd", "2a", 0, 0, 0], ["Br", "6h", 0.8321, 0.6642, 0.25]], "relaxed_in": "r²SCAN+rVV10", "starting_structure": "a measured one from the Crystallography Open Database"}, "values": {"host_band_gap_eV": 4.12, "stable_charges": [1, -1], "further_charges_may_be_stable": true, "transition_levels": [{"charges": "+1/-1", "above_valence_band_eV": 3.3, "below_conduction_band_eV": 0.82}]}, "ground_state": {"method": "r²SCAN+rVV10", "program": "our DFT code", "energy_above_hull_meV_per_atom": 0, "magnetic_order": "none"}, "notes_on_the_results": {"notes": ["VASP then ran HSE06 on three of the defect's structures and on the perfect cell, with the atoms held. Those are the states that were stable in r²SCAN or might become so, and the hybrid hasn't tested any other charge. The valence-band top is the perfect cell's highest level, moved by r²SCAN's step from its k-point to the true top, and the gap of 4.1 eV is HSE06's by our DFT code.", "As the Fermi level rises through the gap, the defect's charge goes from +1 to −1. (+1/−1) lies 3.30 eV above the valence-band top and 0.82 eV below the conduction-band bottom. It takes more than one electron at once, but there the charge 0 lies 0.03 eV higher, so near that a negative U isn't shown.", "Counting from the valence-band top, the study from r²SCAN+rVV10's energies, in the same gap, has (+1/0) at 3.26 eV; (0/−1) at 3.26 eV.", "At a charge of +1, it has 6 Br at 2.88 Å and 2 Cd at 3.46 Å, where Cd had 6 Br at 2.78 Å and 2 Cd at 3.33 Å. At a charge of −1, it has 6 Br at 2.86 to 3.09 Å and 1 Cd at 3.05 Å, where Cd had 6 Br at 2.78 Å and 2 Cd at 3.33 Å (of which 1 Cd is now 3.65 Å away), and 3 Br atoms have moved 0.7 Å off their sites.", "HSE06 often makes so wide a gap too narrow, by a few tenths of an eV or, in the widest, by over 2 eV, so levels may lie further from one edge or both than is given, and one just inside the true gap may be missed.", "The remaining notes are on the crystal's structure and ground state.", "The crystal's relaxation began in space group P6_3mc with 10 atoms in the primitive cell, and ended within 0.03 Å of the higher symmetry of space group P6_3/mmc."]}, "run_times": {"this_property": ["Our DFT code, r²SCAN single point, 2 runs (10 atoms): 8 s (36 k-points) and 14 s (150 k-points) on 4 vCPUs (AMD EPYC).", "Our DFT code, r²SCAN single point with band energies, 2 runs (10 atoms, 36 k-points): 10 s (bands at 8 k-points) and 17 s (bands at 40 k-points) on 4 vCPUs (AMD EPYC).", "Our DFT code, HSE06 single point with band energies (10 atoms, 3×3×3 k-mesh, bands at 1 k-point): 64 s on 16 vCPUs (Intel Xeon).", "Our DFT code, r²SCAN single point with band energies (10 atoms, 80 k-points, bands at 4 k-points): 14 s on 4 vCPUs (Intel Xeon 6975P-C).", "Our DFT code, r²SCAN DFPT Γ-point phonons, permittivity and Born charges with their ground state (10 atoms, 36 k-points, further k-points of its own for the field's response): 2.8 min on 4 vCPUs (Intel Xeon Platinum 8175M).", "pydefect, finite-size charge corrections, 12 runs: 2 to 3 s each on 4 vCPUs (AMD EPYC), summing to 29 s.", "Its runs, timed or not, include those on the perfect crystal, and the semilocal search for the defect's structures."]}}